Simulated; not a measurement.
{"series": "Films of HfAl (CrB type) with diffuse faces", "what_changes": "the face and the current's direction", "about": "These values are gathered from the members' own records, and the series may have further members that aren't given here. A pair of members is compared in the methods that have both. The methods disagree on it if two put it in opposite orders, each by more than any stated margin, and it's otherwise too close to tell if one is within that margin. Signs are counted likewise. A percentage is null where the mean size is within the margin. Agreement between methods doesn't show that they're right.", "quantities": [{"quantity": "the resistivity at 10 nm and 295 K, in µΩ cm", "methods_and_checks": ["Plane-wave PAW DFT, on perfect crystals, each at its functional's own 0 K lattice. Each film or square line is a flawless single crystal at 295 K, with the bulk's bands, and with walls that are assumed to scatter every electron diffusely. Grain boundaries, liners, surface states and confinement are left out, so the narrowest widths only show that model's limit. It's solved in the relaxation-time approximation, in which each state takes the transport time of the nearest patch of the Fermi surface in the bulk's full Boltzmann solution for scattering by phonons. A mean is over 192 evenly spread orientations, as for long grains in series. This model passed its lab check on elemental metals' films. With diffuse faces the main method differed from 16 measured rises in resistivity of thin single-crystal films, of 6 elemental metals and nearly all from one laboratory, by 39% on average (12 too low), where our limit for passing is 50%, and gave about half of the one magnet's. It differed from 12 less certain values by a factor of 1.5 on average. An earlier study of this model missed a stricter limit on more films. Lines are unchecked. No compound has a firm check. The indices count a conventional cell whose a, b and c are 3.25, 10.82 and 4.27 Å."], "members": [{"member": "(001), with the current along [100]", "r²SCAN": 16.0, "PBEsol": 17.6, "RPBE": 18.2, "r²SCAN with spin–orbit coupling": 16.1}, {"member": "(001), with the current at right angles to [100]", "r²SCAN": 53.3, "PBEsol": 61.6, "RPBE": 61.1, "r²SCAN with spin–orbit coupling": 54.6}, {"member": "(100), with the current along [001]", "r²SCAN": 44.3, "PBEsol": 48.6, "RPBE": 49.3, "r²SCAN with spin–orbit coupling": 45.8}, {"member": "(100), with the current at right angles to [001]", "r²SCAN": 55.9, "PBEsol": 64.2, "RPBE": 63.4, "r²SCAN with spin–orbit coupling": 57.3}, {"member": "(010), with the current along [100]", "r²SCAN": 16.1, "PBEsol": 17.6, "RPBE": 18.2, "r²SCAN with spin–orbit coupling": 16.1}, {"member": "(010), with the current at right angles to [100]", "r²SCAN": 42.9, "PBEsol": 46.8, "RPBE": 47.8, "r²SCAN with spin–orbit coupling": 44.4}, {"member": "(110), with the current along [001]", "r²SCAN": 44.5, "PBEsol": 48.8, "RPBE": 49.5, "r²SCAN with spin–orbit coupling": 46.0}, {"member": "(110), with the current at right angles to [001]", "r²SCAN": 53.8, "PBEsol": 61.6, "RPBE": 61.0, "r²SCAN with spin–orbit coupling": 55.2}, {"member": "(101), with the current along [10-1]", "r²SCAN": 39.5, "PBEsol": 42.9, "RPBE": 43.5, "r²SCAN with spin–orbit coupling": 40.8}, {"member": "(101), with the current at right angles to [10-1]", "r²SCAN": 56.0, "PBEsol": 64.2, "RPBE": 63.6, "r²SCAN with spin–orbit coupling": 57.6}, {"member": "(011), with the current along [100]", "r²SCAN": 16.0, "PBEsol": 17.6, "RPBE": 18.2, "r²SCAN with spin–orbit coupling": 16.1}, {"member": "(011), with the current at right angles to [100]", "r²SCAN": 52.2, "PBEsol": 60.2, "RPBE": 59.7, "r²SCAN with spin–orbit coupling": 53.6}, {"member": "(111), with the current along [10-1]", "r²SCAN": 39.2, "PBEsol": 42.7, "RPBE": 43.2, "r²SCAN with spin–orbit coupling": 40.5}, {"member": "(111), with the current at right angles to [10-1]", "r²SCAN": 54.4, "PBEsol": 62.4, "RPBE": 61.8, "r²SCAN with spin–orbit coupling": 55.8}], "agreement": {"margin": 0.4, "all methods": {"on_each_member's_sign": {"agree": 14, "disagree": 0}, "on_each_pair's_order": {"agree": 84, "disagree": 0, "too_close_to_tell": 7}}, "PBEsol against r²SCAN": {"on_each_member's_sign": {"agree": 14, "disagree": 0}, "on_each_pair's_order": {"agree": 84, "disagree": 0, "too_close_to_tell": 7}, "mean_difference": 5.19, "mean_absolute_difference_as_percent_of_the_mean_size": 12.4, "mean_absolute_difference_in_changes_between_members_as_percent_of_their_mean_size": 19.2}, "RPBE against r²SCAN": {"on_each_member's_sign": {"agree": 14, "disagree": 0}, "on_each_pair's_order": {"agree": 84, "disagree": 0, "too_close_to_tell": 7}, "mean_difference": 5.31, "mean_absolute_difference_as_percent_of_the_mean_size": 12.7, "mean_absolute_difference_in_changes_between_members_as_percent_of_their_mean_size": 15.3}, "r²SCAN with spin–orbit coupling against r²SCAN": {"on_each_member's_sign": {"agree": 14, "disagree": 0}, "on_each_pair's_order": {"agree": 85, "disagree": 0, "too_close_to_tell": 6}, "mean_difference": 1.13, "mean_absolute_difference_as_percent_of_the_mean_size": 2.7, "mean_absolute_difference_in_changes_between_members_as_percent_of_their_mean_size": 3.4}}}]}